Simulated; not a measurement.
{"formula": "Ba3SrTa2O9", "space_group": "P6_3/mmc", "property": "refractive index and optical absorption", "method": {"name": "r²SCAN by independent particles, moved to HSE06's gap, without excitons, local fields, phonons or spin–orbit coupling", "program": "dft", "known_error": "In our tests on 54 crystals with direct gaps over 1.2 eV, it missed the refractive index measured below the gap by 3% on average, while Abbe numbers were about a quarter too high, and absorption near the edge was often only half the measured."}, "notes": ["The onsets share the error of HSE06's gap. In our tests on 35 oxides of early transition metals to which it gave over 4 eV, HSE06's gap was always wider than the measured one, mostly an edge of absorption, by 1.0 eV on average.", "The remaining notes are on the crystal's structure and ground state.", "A real form can lie above another if it is made at high pressure or temperature. DFT can also misrank two forms, as r²SCAN puts rutile above anatase, and hcp Co above bcc.", "In a wide-gap oxide of Ti, V, Nb, Ta, Mo or W, the gap in r²SCAN is typically 0 to 15% below the measured edge of absorption, by our tests."], "structure": {"cell": {"a": 6.025, "c": 15.852}, "sites": [["Ba", "2b", 0, 0, 0.25], ["Ba", "4f", "1/3", "2/3", 0.1237], ["Sr", "2a", 0, 0, 0], ["Ta", "4f", "1/3", "2/3", 0.6564], ["O", "6h", 0.5178, 0.0356, 0.25], ["O", "12k", 0.1731, 0.3462, 0.6021]], "relaxed_in": "r²SCAN", "starting_structure": "a calculated one from the Materials Project"}, "values": {"refractive_index_at_long_wavelengths": 1.92, "electronic_permittivity": 3.69, "refractive_index_at_589_nm": 1.95, "refractive_index_at_589_nm_by_polarisation": {"across c": 1.97, "along c": 1.92}, "birefringence_at_long_wavelengths": 0.05, "birefringence_at_589_nm": 0.054, "abbe_number": 40, "onset_of_direct_absorption_at_1_per_μm_eV": 5.7, "onset_above_band_gap_eV": 0.22, "onset_of_direct_absorption_at_10_per_μm_eV": 6.27, "direct_absorption_at_589_nm_per_μm": 0, "efficiency_of_an_ideal_solar_cell_0.5_μm_thick_by_direct_absorption_percent": 0.0}, "ground_state": {"method": "r²SCAN", "program": "dft", "energy_above_hull_meV_per_atom": 15, "magnetic_order": "none"}, "notes_on_the_results": {"notes": ["Every transition is moved up by 1.02 eV, which makes the least direct gap 5.49 eV, as in HSE06. That is also its band gap.", "The transition across r²SCAN's least direct gap, at Γ, is forbidden or nearly so: its Kane energy 2|p|²/m is under 0.01 eV. The first transition at that point whose mean Kane energy is 1 eV or more lies 0.77 eV higher.", "Some polarisation reaches 1 per μm at 5.69 eV, and at 5.88 eV all of them do, a spread of 0.19 eV. By axis, it is first reached at 5.69 eV across c and 5.88 eV along c.", "Up to 12 eV, the mean ε₂, smoothed, has peaks of 4.8 at 8.0 eV, 4.9 at 9.0 eV and 4.1 at 11.5 eV.", "The remaining notes are on the crystal's structure and ground state.", "The crystal lies 15 meV per atom above another structure of this formula, a measured one (COD 2020162) in space group P6_3/m."]}, "run_times": {"this_property": ["HSE06 single point with band energies (30 atoms, 18 k-points, bands at 3 k-points): 45 s on 16 vCPUs (AMD EPYC).", "r²SCAN single point with independent-particle optics, 2 runs (30 atoms, 50 k-points): 37 s (1 k-point for the optics, 116 empty bands) and 22 min (161 empty bands) on 4 vCPUs (AMD EPYC).", "Together these used 1.7 vCPU-hours."]}}